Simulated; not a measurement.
{"formula": "Cs2Ag2PbBr6", "space_group": "C2/m", "property": "electric field gradients and quadrupole couplings", "method": {"name": "r²SCAN+rVV10", "program": "dft", "known_error": "In our tests on 74 crystals, 83 quadrupole couplings of various elements lay typically 10% from the measured ones, and within 25% four times in five, though small ones can be far off."}, "notes": ["The gradients are for atoms at rest. Vzz is the tensor's principal value of largest size. A coupling is the size of eQVzz/h, for the isotope's tabulated quadrupole moment Q (Stone, IAEA, INDC(NDS)-0833, 2021). A site's number counts its element's sites in the structure's order.", "Spin–orbit coupling is left out, which can move the gradients at and beside Pb. In our tests it moved some heavy elements' by next to nothing, and Bi's in Bi₂Se₃ by over half.", "We haven't compared a gradient at Pb with measurement, so the known error doesn't cover it.", "The remaining notes are on the crystal's structure and ground state.", "r²SCAN+rVV10 puts Cu's and Ag's filled d levels too high, so such a compound's gap is typically 1 to 2 eV too narrow, and can close.", "With spin–orbit coupling a gap in r²SCAN+rVV10 is usually too narrow, so it needn't be nearer the real one than the gap without."], "caution": "Some of these results are doubtful; see the notes after them.", "values": {"sites": {"Cs": {"Vzz_1e21_V_per_m2": -1.24, "asymmetry": 0.03, "isotope": "133Cs", "quadrupole_coupling_size_MHz": 0.103, "highest_NQR_line_MHz": 0.022}, "Ag": {"Vzz_1e21_V_per_m2": 11.8, "asymmetry": 0.5}, "Pb": {"Vzz_1e21_V_per_m2": 12.5, "asymmetry": 0.4}, "Br1": {"Vzz_1e21_V_per_m2": 25.1, "asymmetry": 0.01, "Vzz_axis": "towards a neighbouring Ag", "isotope": "79Br", "quadrupole_coupling_size_MHz": 188, "highest_NQR_line_MHz": 93.8}, "Br2": {"Vzz_1e21_V_per_m2": 16.3, "asymmetry": 0.88, "Vzz_axis": "at 24° to its shortest bond (to Ag)", "isotope": "79Br", "quadrupole_coupling_size_MHz": 122, "highest_NQR_line_MHz": 68.3}}}, "structure": {"cell": {"a": 14.939, "b": 7.874, "c": 7.833, "beta": 119.41}, "sites": [["Cs", "4i", 0.2438, 0, 0.7058], ["Ag", "4i", 0.4239, 0, 0.3032], ["Pb", "2a", 0, 0, 0], ["Br", "4i", 0.2282, 0, 0.1553], ["Br", "8j", 0.0499, 0.2567, 0.3145]], "relaxed_in": "r²SCAN+rVV10", "starting_structure": "a calculated one from the Alexandria database"}, "ground_state": {"method": "r²SCAN+rVV10", "program": "dft", "energy_above_hull_meV_per_atom": 56, "magnetic_order": "none"}, "notes_on_the_results": {"notes": ["By Löwdin's projections, Br1's p orbital along the axis of Vzz holds 1.69 electrons, and the two across it 1.89 each on average; Br2's p orbital along the axis of Vzz holds 1.74 electrons, and the two across it 1.86 each on average. These counts move charge from anions to cations, so they compare only between sites with like neighbours, and to about 0.03 electron. In our tests an imbalance of under 0.2 electron followed the gradient poorly.", "Where the asymmetry is near 1, Vzz's sign and axis say little."]}, "run_times": {"this_property": ["r²SCAN+rVV10 single point with electric field gradients (11 atoms, 120 k-points): 9 s on 16 vCPUs (Intel Xeon).", "r²SCAN+rVV10 single point (11 atoms, 120 k-points): 15 s on 16 vCPUs (Intel Xeon).", "Together these used 6.4 vCPU-minutes."]}}